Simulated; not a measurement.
{"material": "amorphous HfSiO₄", "nominal_atomic_percent": {"Hf": 16.67, "O": 66.67, "Si": 16.67}, "how_its_cells_were_made": "The learned potential PET-MAD-S 1.6 cooled 6 melts of about 102 atoms (starting temperature 4200 to 4400 K) at 92 to 98 K/ps, with its pressure corrected to DFT's, to 45% of their starting temperature, and then to 300 K in a few ps. VASP, in r²SCAN+rVV10 without spin, then relaxed each glass's atoms and volume at 0 K. Springs kept the hot anions from pairing. So fast a quench leaves more disorder than a real glass has, and the composition may really crystallise or unmix.", "cell": "Number 6 of 6. One cell's values scatter about the glass's.", "atoms_in_the_cell": {"Hf": 17, "O": 68, "Si": 17}, "structure": {"method": "A learned potential's quench, last relaxed in r²SCAN+rVV10 by our DFT code.", "cubic_cell_side_angstrom": 11.199, "positions_angstrom": {"Hf": [[6.03, 4.3, 6.3], [6.26, 3.18, 9.41], [7.37, 0.42, 10.24], [5.65, 0.65, 7.6], [11.11, 9.18, 2.79], [8.0, 9.92, 1.86], [3.08, 4.74, 4.74], [5.63, 3.42, 3.23], [5.43, 9.02, 8.66], [0.03, 6.33, 5.32], [9.69, 5.73, 10.94], [5.41, 6.91, 2.75], [8.72, 3.8, 4.6], [1.48, 10.2, 10.79], [3.71, 7.62, 5.99], [10.02, 1.52, 2.38], [10.94, 0.74, 5.9]], "O": [[6.22, 8.83, 1.87], [4.05, 10.49, 1.6], [0.57, 1.97, 1.73], [9.9, 10.7, 2.16], [5.55, 2.73, 7.55], [5.05, 9.4, 10.58], [5.27, 1.07, 3.3], [8.34, 4.23, 0.0], [9.24, 5.99, 4.25], [4.46, 5.65, 6.04], [2.24, 3.48, 0.33], [4.24, 7.48, 1.29], [10.57, 7.82, 6.38], [11.01, 2.33, 7.05], [10.13, 10.48, 6.84], [4.34, 7.69, 4.15], [8.57, 1.55, 0.84], [0.31, 7.25, 3.47], [7.42, 6.39, 6.71], [9.94, 7.74, 11.1], [9.49, 8.75, 8.68], [5.61, 1.21, 9.7], [4.44, 5.06, 2.98], [1.34, 6.88, 8.68], [6.39, 4.95, 8.38], [6.25, 0.39, 5.73], [7.08, 7.55, 4.35], [8.79, 5.95, 9.11], [5.65, 8.36, 6.51], [1.7, 6.69, 1.38], [3.09, 10.95, 3.93], [9.0, 3.36, 2.46], [6.47, 3.13, 1.41], [1.2, 9.51, 1.46], [8.36, 9.82, 10.94], [10.65, 4.3, 5.28], [6.93, 10.53, 8.53], [2.52, 8.22, 10.64], [2.46, 9.14, 5.77], [7.95, 2.11, 9.48], [3.7, 7.86, 8.2], [2.03, 6.38, 5.59], [4.35, 10.51, 7.79], [0.08, 5.05, 10.07], [1.45, 4.97, 3.41], [1.68, 9.59, 8.85], [4.58, 3.61, 10.34], [7.26, 2.24, 4.08], [6.8, 4.67, 4.28], [7.37, 6.34, 2.19], [3.16, 1.76, 2.11], [1.67, 0.52, 6.01], [3.31, 5.79, 10.74], [0.34, 4.99, 7.38], [10.01, 1.73, 4.38], [7.96, 3.65, 6.34], [0.53, 10.29, 4.32], [1.91, 3.52, 5.81], [4.61, 3.31, 4.98], [7.55, 10.88, 3.51], [10.78, 10.24, 10.46], [6.48, 11.04, 0.86], [2.06, 0.85, 11.06], [8.21, 8.88, 6.34], [6.69, 7.53, 8.99], [2.32, 4.3, 8.97], [9.06, 8.32, 2.79], [10.58, 5.55, 1.61]], "Si": [[2.04, 10.48, 5.06], [6.63, 0.76, 4.24], [7.41, 6.23, 8.39], [3.86, 0.44, 2.73], [9.67, 9.08, 10.25], [0.44, 3.64, 6.43], [8.05, 3.12, 1.12], [2.3, 8.13, 8.97], [0.7, 5.97, 2.4], [5.34, 9.83, 0.89], [7.07, 7.82, 5.97], [2.0, 2.02, 0.96], [2.96, 7.02, 0.48], [8.3, 6.95, 3.34], [1.04, 5.3, 8.82], [9.65, 8.97, 7.09], [3.14, 4.22, 10.39]]}}, "density": {"method": "The volume that VASP's r²SCAN+rVV10 gave after the learned potential's quench.", "known_error": "It was 4% from the measured density (root mean square) in 45 oxide glasses and dense films.", "g_per_cm3": 5.44}, "thermal_conductivity": {"method": "Calculated by the harmonic theory of Allen and Feldman, in r²SCAN+rVV10 without spin, by our plane-wave PAW DFT code. That relaxed the cell's atoms again at its volume, to 0.003 eV/Å, and found its force constants by perturbation theory, at 500 eV and Γ. They were interpolated to 4×4×4 wavevectors, with the long-ranged forces of the Born charges. A mode's diffusivity sums its couplings to the others by the heat flux, and we gave that sum's delta function a Gaussian's standard deviation of 1.3 meV, which is four spacings of the lower half of the modes. The modes have Bose–Einstein statistics, and the structure is frozen at every temperature. Anharmonicity, the long free paths of sound waves, any electrons' heat and a film's interfaces are left out.", "known_error": "It usually reads low, and it failed its check on films. For about 55 bulk oxide glasses at room temperature, it gave a median 0.8 of the measured value, and 0.65 to 1.1 for eight in ten. About a quarter of those were measured as diffusivities, which we multiplied by our own heat capacities. For 19 oxide and nitride films the median was 0.8 too, but that range was 0.5 to 1.6, and it predicted the changes between one laboratory's films no better than assuming none. In–Zn and In–Ga–Zn oxides read 0.45 to 0.75, and no oxide of Hf or Zr could be checked. Other temperatures are nearly unchecked, and the cold values can be much lower still, as Si₃N₄'s was at 100 K.", "at_300_k_w_per_m_k": 0.556, "along_x_y_and_z_at_300_k_w_per_m_k": [0.555, 0.564, 0.548], "by_temperature_w_per_m_k": {"100 K": 0.303, "150 K": 0.398, "200 K": 0.466, "250 K": 0.517, "300 K": 0.556, "400 K": 0.609, "500 K": 0.643, "600 K": 0.664}}, "dielectric_response": {"method": "Perturbation theory in r²SCAN+rVV10 by our DFT code, on a shifted 2×2×2 mesh, with the ions' part from the harmonic modes at Γ. One soft mode can dominate that part in a cell.", "known_error": "These weren't themselves checked against measurements. In 356 oxide cells both constants were a median 2% above those of a method in VASP, whose static constant erred by about 25% against measured oxides. That one was 1.6 to 1.8 times too high for five of nine films with much La or Zr, and only 0.4 to 0.6 of the four highest measured constants, those of Nb₂O₅, SrTa₂O₆, LaLuO₃ and a bismuth borate.", "electronic_dielectric_constant": 3.04, "static_dielectric_constant": 9.26, "mean_born_charges_e": {"Hf": 4.5, "O": -1.99, "Si": 3.47}}, "run_times": ["r²SCAN+rVV10 relaxation, perturbation theory with a field and Allen–Feldman sums in our DFT code (102 atoms): 669 s on 16 vCPUs (AMD EPYC)."]}